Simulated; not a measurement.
{"formula": "Sr9Cu2Zn4O14", "space_group": "C2/m", "property": "point defect", "of": {"defect": "Zn on Cu's site"}, "method": {"name": "r²SCAN supercell at one k-point, searched from several starting structures in PBEsol, relaxed in VASP, given its energies by single points in our DFT code, corrected for its size, and set against HSE06's band edges", "program": "VASP 6.6.1 for the supercells' structures, with our DFT code for their energies, our DFT code for the band edges and the permittivity, and pydefect 0.10.1 for the correction", "known_error": "This sort of defect wasn't checked systematically, but donors' levels deeper than 0.1 eV were 0.4 eV from measured ones on average, and anion vacancies' 0.6 eV; formation energies were 0.5 eV off for Schottky and Frenkel pairs, nearly all in halides, and a like calculation of neutral oxygen vacancies was 0.8 eV off. All those tests but the oxygen vacancies' had VASP's energies for the supercells, and not our DFT code's. The cells weren't relaxed again in our DFT code, which would usually change the energies only slightly."}, "notes": ["Charges from +1 to −1 were calculated, in a supercell of 87 atoms whose images lie 10.8 Å apart. There, at one mean-value k-point, away from Γ, VASP relaxed nine defect structures with PBEsol, and then, with r²SCAN, the best at each charge that the defect held. A relaxation stops, often at its first step in the second functional, once it is predicted to gain under 4 meV more in the first or 8 meV in the second, and that gain is counted. One that runs out of steps may have up to 50 meV left. The size correction (after Kumagai and Oba) uses a static permittivity of 12.0 to 13.2 by axis.", "The remaining notes are on the crystal's structure and ground state.", "r²SCAN binds monovalent Cu in oxides too weakly against divalent Cu and the metal, by about 0.1 eV for each Cu atom in our test against measurement. So it makes Cu₂O unstable against CuO and Cu, though the real one is stable.", "r²SCAN puts Cu's and Ag's filled d levels too high, so such a compound's gap is typically 0.8 to 1.5 eV too narrow, and can close."], "caution": "Some of these results are doubtful; see the notes after them.", "structure": {"cell": {"a": 22.109, "b": 3.614, "c": 11.298, "beta": 98.62}, "sites": [["Sr", "2a", 0, 0, 0], ["Sr", "4i", 0.0096, 0, 0.3087], ["Sr", "4i", 0.1866, 0, 0.3977], ["Sr", "4i", 0.1862, 0, 0.7251], ["Sr", "4i", 0.1934, 0, 0.0703], ["Cu", "4i", 0.3933, 0, 0.1238], ["Zn", "4i", 0.3899, 0, 0.7972], ["Zn", "4i", 0.3975, 0, 0.4616], ["O", "4i", 0.0811, 0, 0.5906], ["O", "4i", 0.0936, 0, 0.1437], ["O", "4i", 0.2974, 0, 0.7689], ["O", "4i", 0.3033, 0, 0.4297], ["O", "4i", 0.3095, 0, 0.0986], ["O", "4i", 0.4114, 0, 0.6355], ["O", "4i", 0.4748, 0, 0.1497]], "relaxed_in": "r²SCAN", "starting_structure": "a measured one from the Crystallography Open Database"}, "values": {"host_band_gap_eV": 3.63, "stable_charges": null, "transition_levels": [{"charges": "+1/0", "above_valence_band_eV": null, "below_conduction_band_eV": null}, {"charges": "0/-1", "above_valence_band_eV": null, "below_conduction_band_eV": null}], "formation_energy_with_fermi_level_at_valence_band_top_eV": {"+1": -0.81, "0": null, "-1": 5.53}, "formation_energy_with_fermi_level_in_mid_gap_eV": null, "growth_for_these_energies": {"favours_the_defect": "most", "chemical_potentials_from_elements_at_0_K_eV": {"Zn": -1.34, "Cu": 0.0}, "in_equilibrium_with": ["solid SrO from the Materials Project", "solid Sr₂CuO₃ from the Materials Project", "solid SrZnO₂ from the Materials Project"]}, "unpaired_electrons": {"+1": 0, "0": 1, "-1": 0}}, "ground_state": {"method": "r²SCAN", "program": "our DFT code", "energy_above_hull_meV_per_atom": 2, "magnetic_order": "none"}, "notes_on_the_results": {"notes": ["Aligned by the mean electrostatic potential, HSE06's valence-band top lies 1.03 eV below r²SCAN's, and its conduction-band bottom 0.26 eV above r²SCAN's, whose gap is 2.34 eV with the supercell's settings. Unless it is said below, a deep level stays put while those edges move, so its depth changes by that edge's shift.", "The formation energies and levels are from single points in our DFT code with r²SCAN, at the same k-point, on the structures that VASP relaxed: the perfect cell's and the defect's at charges of +1, 0 and −1, and also as the trapped electron distorts it. The elements' energies are our DFT code's too, as the chemical potentials are. The structures, the spins, the orbitals that decide which states count and the relaxation that follows a capture are VASP's. So are r²SCAN's own gap and band edges above.", "The charges' crossing (+1/−1) lies 3.17 eV above the valence-band top.", "At a charge of +1, it has 2 O at 1.75 to 1.79 Å, where Cu had 2 O at 1.78 to 1.83 Å. At a charge of −1, it has 2 O at 1.93 to 2.20 Å, where Cu had 2 O at 1.78 to 1.83 Å, and lies 0.7 Å off the site. At a charge of 0 the defect has the localised electron. 26% of its orbital is on one Zn, with 22% on one Cu and 30% in all on three O nearby. The Zn's 2 bonds to O, of 1.75 to 1.79 Å, lengthen by between 0.11 and 0.17 Å. The angle between those two bonds closes from 179° to 141°. Of the atoms that hold it, one Cu and one Zn close from 3.56 to 2.78 Å.", "These energies put the crystal 2 meV per atom above its competing phases of other formulas, which is within the functional's error, so it is taken as level with them, which narrows the chemical potentials' range or fixes them.", "The following capture's numbers are only for information, and aren't settled, since the energy of one of its two charges isn't. At a charge of 0 the defect can capture a hole from the valence-band top, which frees 2.73 eV. The atoms then move, by 5.3 amu^½ Å in mass-weighted distance, and give 1.09 eV to phonons, so the emission peaks at 1.64 eV. Of that relaxation, 0.29 eV is the correction for the cell's size, mostly for the ions' polarisation beyond it. The motion and its forces are only those within the cell. By the forces that set off that motion, the phonons' mean energy is 45 meV, and so the Huang–Rhys factor is 24. That makes the band 0.52 eV wide at half its height in the cold, and 0.62 eV at 300 K. The two states' parabolas cross 0.61 eV up, which is the classical barrier to capture without light. Any error in HSE06's gap passes into these energies.", "At a charge of 0 the electron is loosely trapped. In our tests such ones came out up to 1.1 eV deeper than in HSE06, so that charge's energy and levels aren't settled. That charge may be the lowest in mid-gap, so the energy there isn't settled.", "These numbers aren't settled, and are only for information. The charges that came out stable are +1, 0 and −1. With the Fermi level at the valence-band top, the formation energy came out at 1.92 eV at a charge of 0. A localised carrier's energy is from an orbital of the distorted cell without it, and moves with its band edge from r²SCAN to HSE06. Counted from the valence-band top, the runs put the level (+1/0) at 2.73 eV and the level (0/−1) at 3.61 eV. In mid-gap the formation energy came out at 1.00 eV.", "O₂ is taken as no richer than at 1000 K and 1 bar, and all else is at 0 K. With the Fermi level less than 0.81 eV above the valence-band top its energy is below zero, so it would form until it had pushed the Fermi level back.", "Only the nearest neighbours are listed, so longer bonds may be left out. HSE06 often makes so wide a gap too narrow, by a few tenths of an eV or, in the widest, by over 2 eV, so levels may lie further from one edge or both than is given, and one just inside the true gap may be missed. The edges' error also passes into the formation energies of charged states, and of those with a shallow or localised carrier."]}, "run_times": {"this_property": ["Our DFT code, r²SCAN single point (29 atoms, 40 k-points): 28 s on 4 vCPUs (AMD EPYC).", "Our DFT code, HSE06 single point with band energies (29 atoms, 40 k-points, bands at 2 k-points): 4.3 min on 32 vCPUs (AMD EPYC).", "Our DFT code, r²SCAN single point with band energies (29 atoms, 60 k-points, bands at 4 k-points): 11 s on 16 vCPUs (AMD EPYC).", "Our DFT code, r²SCAN DFPT Γ-point phonons, permittivity and Born charges with their ground state (29 atoms, 40 k-points, further k-points of its own for the field's response): 3.1 min on 16 vCPUs (AMD EPYC).", "pydefect, finite-size charge corrections, 17 runs: 2 to 6 s each on 4 vCPUs (AMD EPYC), summing to 53 s.", "Our DFT code, r²SCAN single point, 5 runs (87 atoms, 1 k-point): from 46 s (charged cell) to 96 s (spin-polarised) on 4 vCPUs (Intel Xeon), summing to 5.6 min.", "Our DFT code, r²SCAN single point with band energies (29 atoms, 60 k-points, bands at 13 k-points): 74 s on 4 vCPUs (Intel Xeon).", "Its runs, timed or not, include those on the perfect crystal, and any on an element, but not those behind its hull of competing phases."]}}